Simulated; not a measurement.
{"formula": "Pt4AuZn5", "space_group": "P4/mmm", "property": "Mössbauer parameters", "of": {"nucleus": "197Au"}, "method": {"name": "r²SCAN", "program": "dft", "known_error": "Those of linear gold(I) were 11 to 38% too small, and those of square-planar gold(III) up to 1.9 mm/s off, most of all where the measured one is near zero."}, "notes": ["Spin–orbit coupling is left out, which can move the gradients at and beside Pt and Au. In our tests it moved some heavy elements' by next to nothing, and Bi's in Bi₂Se₃ by over half."], "structure": {"cell": {"a": 2.859, "c": 17.697}, "sites": [["Pt", "2g", 0, 0, 0.2055], ["Pt", "2g", 0, 0, 0.402], ["Au", "1a", 0, 0, 0], ["Zn", "1d", 0.5, 0.5, 0.5], ["Zn", "2h", 0.5, 0.5, 0.1098], ["Zn", "2h", 0.5, 0.5, 0.3046]], "relaxed_in": "r²SCAN", "starting_structure": "a calculated one from the Alexandria database"}, "values": {"sites": {"Au": {"isomer_shift_mm_per_s": null, "quadrupole_splitting_mm_per_s": 1.15, "Vzz_1e21_V_per_m2": 10.9, "asymmetry": 0, "Vzz_axis": "along c"}}}, "ground_state": {"method": "r²SCAN", "program": "dft", "energy_above_hull_meV_per_atom": 4, "magnetic_order": "none"}, "notes_on_the_results": {"notes": ["The parameters are for atoms at rest. Velocities are for the γ ray of 77.3 keV. The splitting has the sign of eQVzz, for the ground level's tabulated quadrupole moment Q of +547 mb (Stone, IAEA, INDC(NDS)-0833, 2021).", "At Au the isomer shift comes out as +1.69 mm/s.", "By Löwdin's projections in the DFT code, Au's d orbitals hold 9.77 electrons, and dxy + dx²−y² − (dxz + dyz)/2 − dz² is −0.02, with z along the axis of Vzz. These counts move charge from anions to cations, so they compare only between sites with like neighbours, and to about 0.03 electron. A positive imbalance makes Vzz more positive, but uneven p orbitals, which aren't counted, often outweigh it.", "The isomer shift is against a source in Pt, from the density at the nucleus by a straight line that is fitted to the measured shifts of 12 sites. It misses those by nearly a fifth of their range, so the shift isn't given as a value."]}, "run_times": {"this_property": ["r²SCAN single point with electric field gradients (10 atoms, 2,646 k-points): 70 s on 4 vCPUs (Intel Xeon).", "r²SCAN single point with electric field gradients on a coarser k-mesh as a check (10 atoms, 1,296 k-points): 45 s on 4 vCPUs (Intel Xeon).", "r²SCAN single point (10 atoms, 576 k-points): 28 s on 4 vCPUs (AMD EPYC).", "Together these used 9.5 vCPU-minutes."]}}